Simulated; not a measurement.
{"formula": "CrMnPt14", "space_group": "P4/mmm", "property": "relaxed structure and formation energy", "method": {"name": "r²SCAN", "program": "our DFT code", "known_error": "On magnetic metals in our tests, it missed measured formation enthalpies by 0.08 eV per atom and volumes by 2% on average. Its competing phases and elements may have used any of our builds. Put on one zero, their energies agreed within 0.13 meV per atom in nine of ten, but about one magnetic run in fifty ended in another state."}, "notes": ["A learned potential took the relaxation's first steps, and DFT finished it. No distortion of lower symmetry was looked for, except any that an order of spins or orbitals brings, so the crystal may be unstable against one.", "The values with spin–orbit coupling rest on a further run, with no atom moved and the spins started along c. All the others leave it out. In our tests on six compounds, our DFT code and VASP differed by 0.01 eV per atom on average in the coupling's effect on the formation energy.", "The hull is built from a list of measured and predicted phases of these elements, in the same method. Most of those were relaxed by a learned potential and then loosely by DFT, which in a few left the potential's cell as it was.", "In our tests the cohesive energies of 22 transition metals missed by 0.4 eV per atom on average, and a compound carries its elements' errors in proportion.", "The states at the Fermi level are averaged over about 0.1 eV.", "A label such as Pt1 counts that element's sites, in the structure's order.", "The formation energy is relative to antiferromagnetic bcc Cr, antiferromagnetic δ-Mn (lower in r²SCAN than its usual form) and fcc Pt.", "Our list of phases has no other structure of this formula, so none was compared.", "r²SCAN puts the magnetic metals Cr, Fe and Co too low in energy beside many of their compounds, so one that has been made can seem unstable, most of all where that element is among its competing phases. In our tests, the formation energies of CoSb, Co₂P, Zr₂Co, HfCo₂, FeGe, FeSi and Cr₃Si lay about 0.1 to 0.2 eV per atom above measured ones, but those of Pt's alloys with Cr or Fe (CrPt₃, FePt, FePt₃ and Fe₃Pt) lay about as far below.", "r²SCAN can give a metal moments that are too large, or that the real one lacks, and can choose the wrong order."], "caution": "Some of these results are doubtful; see the notes after them.", "structure": {"cell": {"a": 5.533, "c": 7.888}, "sites": [["Cr", "1a", 0, 0, 0], ["Mn", "1c", 0.5, 0.5, 0], ["Pt", "1b", 0, 0, 0.5], ["Pt", "1d", 0.5, 0.5, 0.5], ["Pt", "2e", 0, 0.5, 0.5], ["Pt", "2f", 0, 0.5, 0], ["Pt", "8r", 0.2493, 0.2493, 0.2434]], "relaxed_in": "r²SCAN", "before_relaxation": {"source": "a calculated one from the Alexandria database", "space_group": "P4/mmm", "cell": {"a": 5.602, "c": 7.827}, "sites": [["Cr", "1a", 0, 0, 0], ["Mn", "1c", 0.5, 0.5, 0], ["Pt", "1b", 0, 0, 0.5], ["Pt", "1d", 0.5, 0.5, 0.5], ["Pt", "2e", 0, 0.5, 0.5], ["Pt", "2f", 0, 0.5, 0], ["Pt", "8r", 0.249, 0.249, 0.2426]]}}, "values": {"formation_energy_eV_per_atom": -0.218, "energy_above_hull_meV_per_atom": 12, "cohesive_energy_eV_per_atom": 5.61, "band_gap_eV": 0.0, "states_at_fermi_level_per_eV_per_atom": 1.21, "unenhanced_sommerfeld_coefficient_mJ_per_K2_per_mol_of_atoms": 2.85, "density_g_per_cm3": 19.52, "volume_Å3_per_atom": 15.09, "magnetic_order": "ferrimagnetic", "kind_of_order_is_decided_in_this_method": false, "net_moment_μB_per_formula_unit": 2.21, "formation_energy_with_spin_orbit_eV_per_atom": -0.207, "band_gap_with_spin_orbit_eV": 0.0, "states_at_fermi_level_with_spin_orbit_per_eV_per_atom": 1.16, "dimensions_of_bonding": 3, "is_polar": false, "nearest_neighbours_Å": {"Cr–Pt": 2.74, "Mn–Pt": 2.74, "Pt–Pt": 2.74}, "neighbours": {"Cr": "12 Pt (8 at 2.74 and 4 at 2.77 Å) [cuboctahedron]", "Mn": "12 Pt (8 at 2.74 and 4 at 2.77 Å) [cuboctahedron]", "Pt1, Pt2 and Pt3": "12 Pt at 2.77 to 2.82 Å [cuboctahedron]", "Pt4": "8 Pt at 2.74 Å, 2 Cr at 2.77 Å and 2 Mn at 2.77 Å [cuboctahedron]", "Pt5": "1 Cr at 2.74 Å, 10 Pt at 2.74 to 2.82 Å and 1 Mn at 2.74 Å [cuboctahedron]"}, "shortest_distances_of_other_pairs_Å": {"Cr–Mn": 3.91}, "lowest_mixture_of_other_formulas": [{"formula": "CrPt8", "space_group": "I4/mmm", "share_of_atoms": 0.562, "formation_energy_eV_per_atom": -0.17, "structure_is_by_analogy": true}, {"formula": "MnPt5", "space_group": "Cmmm", "share_of_atoms": 0.25, "formation_energy_eV_per_atom": -0.357, "structure_is_from": "Alexandria"}, {"formula": "MnPt8", "space_group": "I4/mmm", "share_of_atoms": 0.188, "formation_energy_eV_per_atom": -0.241, "structure_is_by_analogy": true}], "energy_above_that_mixture_meV_per_atom": 12}, "notes_on_the_results": {"notes": ["The magnetic order is undecided, since the lowest states are too close to rank with confidence."]}, "run_times": {"relaxation_and_ground_state": ["The learned potential PET-OMat, first guess at the structure, which DFT may not use (16 atoms): 13 s on 4 vCPUs (AMD EPYC).", "Our DFT code, r²SCAN single point, 3 runs (16 atoms, spin-polarised): from 35 s (36 k-points) to 58 s (192 k-points, light settings) on 4 vCPUs (Intel Xeon), summing to 2.4 min.", "Our DFT code, r²SCAN single point, 14 runs (spin-polarised): from 7 s (16 atoms, 245 k-points, light settings) to 3.7 min (32 atoms, 432 k-points) on 16 vCPUs, summing to 12 min.", "Our DFT code, r²SCAN relaxation, 5 runs (spin-polarised): from 13 s (16 atoms, 150 k-points, 5 steps) to 2.0 min (16 atoms, 864 k-points, 4 steps) on 16 vCPUs, summing to 5.7 min.", "Our DFT code, r²SCAN single point with band energies (16 atoms, 864 k-points, bands at 100 k-points, spin-polarised): 30 s on 16 vCPUs (AMD EPYC).", "Our DFT code, r²SCAN single point with density of states (16 atoms, 72 k-points, 576-point k-mesh for the density of states, spin-polarised): 11 s on 16 vCPUs (AMD EPYC).", "Our DFT code, r²SCAN+SOC single point with density of states (16 atoms, 72 k-points, 576-point k-mesh for the density of states): 1.8 min on 16 vCPUs (Intel Xeon).", "Together these used 5.6 vCPU-hours."]}}